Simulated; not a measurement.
{"material": "AlN with Mg on 37.5% of the cation sites and W on 12.5% of the cation sites, stress-free", "wanted": "its permittivity, stiffness and piezoelectric constants", "series": ["AlN with 3n Mg on cation sites and n W on cation sites, in a cell of 48 formula units, stress-free: the number n changes"], "method": "Plane-wave PAW DFT in our DFT code, at 0 K, in a neutral periodic cell of 48 formula units, Al24Mg18W6N48, with a smooth cutoff centred at 570 eV (510 in HSE06). Structures were searched with the learned potential PET-MAD, and relaxed on the forces of r²SCAN+rVV10. The cations are in one fixed quasi-random arrangement. The cell's a and c are relaxed, and it keeps its hexagonal shape. Values in r²SCAN, PBEsol, LDA and HSE06 are each relaxed again in that functional, on its own lattice. Gaps are between the last filled and the first empty level on four k-points that include Γ, after a search for lower electronic states. Optical permittivities and Born charges are by perturbation theory, on k-points that our DFT code refines. The ions' harmonic response, the stiffness and the Berry phases are by finite differences on the k-point (¼, ¼, ¼), and in HSE06 on those four points.", "definitions": "Permittivities are relative and at fixed strain, stiffnesses are at fixed field, and piezoelectric constants are the proper ones. All are those of one domain, with no part from moving walls, hopping defects or a change of phase. Axis 3 is c, from a cation to the anion that it bonds along c, and the tensors are averaged about it. d33f = e33/C33 and e31f = e31 − e33·C13/C33 are a clamped film's, kt² = e33²/(e33² + ε₀·ε33·C33), and the sound speed is the longitudinal one at open circuit. The effective polar frequency is that at which one vibration with all the Born charges' strength would give the ions' part of the permittivity. The shifts are means along axis 3, for a field or a strain along it, and linearity is tested only there. Coordinations are Hoppe's effective ones.", "known_errors": ["Mean errors of r²SCAN+rVV10 against measurements at room temperature, with marks that were set beforehand: undoped wurtzites' stiffness, 5% on 15 values (mark 10%); undoped wurtzites' piezoelectric constants, 17% on 6 values (mark 20%); undoped wurtzites' static permittivity, 8% on 5 values (mark 15%); AlScN's stiffness, 5% on 14 values (mark 10%) and 8% on 6 changes with doping (mark 50%); AlScN's piezoelectric constants e, 10% on 11 values (mark 20%) and 22% on 2 changes with doping (mark 50%); AlScN's piezoelectric constants d, 13% on 7 values (mark 30%); d33 in wurtzite alloys other than AlScN, 57% on 4 values (mark 30%), which misses; their gain in d33, 37% on 6 changes with doping (mark 50%); AlN alloys' coupling, 36% on 7 values (mark 30%) and 65% on 2 changes with doping (mark 50%), which misses; AlN alloys' sound speed, 6% on 5 values (mark 7%) and 20% on 3 changes with doping (mark 50%); AlN alloys' static permittivity, 19% on 8 values (mark 20%); wurtzites' optical permittivity, 12% on 11 values (mark 10%) and 37% on 5 changes with doping (mark 50%), which misses.", "For AlN and its alloys alone, the sizes were off by these amounts: static permittivity −35 to +15% (9 values); constants e −13 to +24% (14 values); constants d −22 to +28% (9 values); coupling −4 to +94% (7 values); stiffness −16 to +14% (19 values); optical permittivity −6 to −3% (3 values).", "Most alloys' measured values are films' or resonators', and laboratories differ by up to about half, so that error may not all be the method's. Strained films, GaN's piezoelectric constants and hosts other than AlN, GaN and ZnO weren't checked against measurements.", "Against denser k-meshes, in three alloys, the semilocal permittivities, stiffnesses and e33 moved by 0.2% at most, and the shears' e by under 2%.", "In 8 polar cells VASP, along our DFT code's patterns of shifts, differed on average by 12.6% in the ions' part of ε33, 1.2% in e33 and 0.3% in C33.", "In 12 nitride alloys, the standard deviation between two or three quasi-random arrangements was 0 to 8% in e33, 1 to 12% in d33f and 0 to 5% in ε33."], "phases": {"wurtzite": {"static_permittivity_33": {"HSE06": 15.59}, "static_permittivity_11": {"HSE06": 9.79}, "optical_permittivity_33": {"HSE06": 5.34}, "optical_permittivity_11": {"HSE06": 4.95}, "e33_C_per_m2": {"HSE06": 2.27}, "e31_C_per_m2": {"HSE06": -0.4}, "e15_C_per_m2": {"HSE06": -0.24}, "d33_pm_per_V": {"HSE06": 23.6}, "d31_pm_per_V": {"HSE06": -7.0}, "d15_pm_per_V": {"HSE06": -2.8}, "d33f_pm_per_V": {"HSE06": 14.84}, "e31f_C_per_m2": {"HSE06": -1.83}, "thickness_coupling_kt2_percent": {"HSE06": 19.6}, "C33_GPa": {"HSE06": 153}, "C11_GPa": {"HSE06": 266}, "C12_GPa": {"HSE06": 118}, "C13_GPa": {"HSE06": 96}, "C44_GPa": {"HSE06": 85}, "sound_speed_along_c_km_per_s": {"HSE06": 6.68}, "gap_eV": {"r²SCAN+rVV10": 0.23, "r²SCAN": 0.25, "PBEsol": 0.14, "LDA": 0.1, "HSE06": 1.09}, "lattice_constants_A": {"r²SCAN+rVV10": [3.27, 4.993], "r²SCAN": [3.272, 5.018], "PBEsol": [3.282, 4.981], "LDA": [3.259, 4.903], "HSE06": [3.271, 5.009]}, "no_value": {"r²SCAN+rVV10": "Its gap is under 0.3 eV, so no response was calculated.", "r²SCAN": "Its gap is under 0.3 eV, so no response was calculated.", "PBEsol": "Its gap is under 0.3 eV, so no response was calculated.", "LDA": "Its gap is under 0.3 eV, so no response was calculated."}, "what_explains_them_in_r²SCAN+rVV10": {"c_over_a": 1.527, "mean_u": 0.4002, "least_and_most_buckling_of_a_column_A": [0.12, 0.68], "volume_per_cation_site_A3": 23.11, "density_g_per_cm3": 4.281, "by_element": {"Al": {"coordination": 3.8, "bond_A": 1.887, "bader_charge_e": 2.49}, "Mg": {"coordination": 3.8, "bond_A": 2.063, "bader_charge_e": 1.69}, "W": {"coordination": 3.9, "bond_A": 1.881, "bader_charge_e": 2.48}, "N": {"coordination": 3.6, "bond_A": 1.932, "bader_charge_e": -2.19}}, "largest_shear_stress_that_the_held_shape_leaves_GPa": 0.6}}}, "changes": {"from": "AlN, stress-free", "the wurtzite phase's static permittivity along c": {"HSE06": 6.44, "methods_agree_on_the_sign": "only one method"}, "the wurtzite phase's e33, in C/m²": {"HSE06": 0.74, "methods_agree_on_the_sign": "only one method"}, "the wurtzite phase's d33 with its plane clamped, in pm/V": {"HSE06": 10.82, "methods_agree_on_the_sign": "only one method"}, "the wurtzite phase's thickness coupling kt², in %": {"HSE06": 12.5, "methods_agree_on_the_sign": "only one method"}, "the wurtzite phase's C33, in GPa": {"HSE06": -228, "methods_agree_on_the_sign": "only one method"}}, "r²SCAN+rVV10_structure_of_the_wurtzite_phase": {"cell_A": [[9.809, 0.0, 0.0], [0.0, 11.326, 0.0], [0.0, 0.0, 9.986]], "fractional_positions": {"Al": "0.0003 0.0042 0.0062; 0.1581 0.2459 0.0015; 0.9913 0.0058 0.5022; 0.1592 0.2426 0.5022; 0.9901 0.1679 0.7558; 0.1575 0.4164 0.7528; 0.9953 0.6775 0.2620; 0.9845 0.5020 0.5080; 0.9873 0.6634 0.7588; 0.3345 0.1673 0.2638; 0.5135 0.4164 0.2609; 0.5095 0.2487 0.4448; 0.4984 0.9160 0.2573; 0.5157 0.9172 0.7483; 0.8378 0.2549 0.0077; 0.6706 0.0031 0.5029; 0.8323 0.2513 0.5063; 0.6808 0.1604 0.7477; 0.8361 0.4113 0.7519; 0.6808 0.5045 0.0049; 0.8446 0.9077 0.2562; 0.6727 0.5021 0.4942; 0.8289 0.7397 0.4994; 0.6682 0.6747 0.7543", "Mg": "0.9907 0.1615 0.2542; 0.9899 0.5019 0.9929; 0.1539 0.7530 0.0165; 0.1638 0.9203 0.2654; 0.1551 0.7496 0.4785; 0.3303 0.9945 0.0129; 0.5098 0.2463 0.0231; 0.3433 0.0036 0.4789; 0.5066 0.7470 0.9920; 0.3371 0.6833 0.2740; 0.3393 0.4969 0.4933; 0.5114 0.7555 0.5004; 0.3332 0.6746 0.6946; 0.6811 0.1645 0.2544; 0.8237 0.4158 0.2563; 0.8354 0.7436 0.0050; 0.6600 0.6720 0.2496; 0.8257 0.9061 0.7378", "W": "0.1628 0.4133 0.2564; 0.1551 0.9191 0.7230; 0.3330 0.1694 0.7464; 0.5024 0.4127 0.7431; 0.3333 0.4934 0.0008; 0.6748 0.0013 0.0001", "N": "0.9921 0.9950 0.1894; 0.1762 0.2559 0.1909; 0.9966 0.1691 0.4639; 0.1493 0.4069 0.4433; 0.9944 0.0095 0.6990; 0.1635 0.2489 0.6995; 0.0014 0.1702 0.9437; 0.1755 0.4069 0.9426; 0.0182 0.4969 0.2017; 0.1563 0.7473 0.2224; 0.9839 0.6530 0.4472; 0.1578 0.9318 0.4957; 0.0015 0.4934 0.6993; 0.1417 0.7605 0.7054; 0.0024 0.6645 0.9371; 0.1557 0.9318 0.9175; 0.3413 0.0130 0.2156; 0.4919 0.2541 0.2292; 0.3310 0.1866 0.4586; 0.5162 0.4121 0.4515; 0.3413 0.0088 0.7097; 0.5064 0.2455 0.7147; 0.3224 0.1765 0.9297; 0.5018 0.4196 0.9348; 0.3323 0.4878 0.1960; 0.4934 0.7670 0.1918; 0.3329 0.6663 0.4828; 0.5204 0.9284 0.4407; 0.3337 0.4768 0.7066; 0.5115 0.7607 0.7166; 0.3237 0.6402 0.9489; 0.5145 0.9332 0.9380; 0.6726 0.9899 0.1847; 0.8374 0.2540 0.1863; 0.6731 0.1680 0.4614; 0.8315 0.4128 0.4667; 0.6606 0.0084 0.6935; 0.8343 0.2496 0.7004; 0.6794 0.1637 0.9428; 0.8205 0.4074 0.9369; 0.6513 0.4947 0.1847; 0.8407 0.7526 0.2074; 0.6747 0.6562 0.4559; 0.8356 0.9182 0.4518; 0.6602 0.4930 0.6978; 0.8320 0.7336 0.6898; 0.6702 0.6508 0.9358; 0.8339 0.9299 0.9455"}}, "run_times": ["one phase's search with PET-MAD, and its r²SCAN+rVV10 relaxations in our DFT code, 2 runs (96 atoms): 253 to 568 s each on 8 vCPUs (Intel Xeon).", "r²SCAN+rVV10 relaxations and responses to fields and strains, for 1 phase, in our DFT code (96 atoms): 155 s on 16 vCPUs (Intel Xeon).", "the phases relaxed again in r²SCAN, in our DFT code, with steps from PET-MAD (96 atoms): 79 s on 8 vCPUs (Intel Xeon).", "r²SCAN relaxations and responses to fields and strains, for 1 phase, in our DFT code (96 atoms): 39 s on 16 vCPUs (AMD EPYC).", "the phases relaxed again in PBEsol, in our DFT code, with steps from PET-MAD (96 atoms): 45 s on 8 vCPUs (Intel Xeon).", "PBEsol relaxations and responses to fields and strains, for 1 phase, in our DFT code (96 atoms): 91 s on 16 vCPUs (Intel Xeon).", "the phases relaxed again in LDA, in our DFT code, with steps from PET-MAD (96 atoms): 276 s on 8 vCPUs (Intel Xeon).", "LDA relaxations and responses to fields and strains, for 1 phase, in our DFT code (96 atoms): 24 s on 16 vCPUs (Intel Xeon).", "HSE06 relaxations and responses to fields and strains, for 1 phase, in our DFT code (96 atoms): 9,615 s on 16 vCPUs (Intel Xeon)."]}